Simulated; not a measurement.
{"formula": "Ca2AuZn3Al4", "space_group": "P-4m2", "property": "orbital make-up of the electronic states", "method": {"name": "r²SCAN, with Löwdin's projections of the states", "program": "our DFT code", "known_error": "In our tests on 61 crystals, our DFT code and VASP agreed within 0.05 eV on a centre and 1 point on a share nine times in ten, but another choice of orbitals often changes a share by 10 to 60% of itself, and typically moves a centre by 0.1 eV, or by 0.3 for an early metal's d and 0.7 for a metal's p."}, "notes": ["Our DFT code projects the states on free atoms' orbitals, made orthogonal by Löwdin's method, and our own script averages over energy, so counts and shares are approximate.", "A shell's centre is the mean energy of the middle 80% of its filled states, over all its element's atoms, and its marks are the means around their 10% and 90% points. Its count includes its share of the bonds, so a formally empty shell has one too.", "In our tests against measurement (in arXiv:1505.05245 and arXiv:2007.11150), r²SCAN put the d states of Zn and Cd 1.6 to 3.2 eV too high.", "Energies are from the Fermi level, and states are counted down to −12 eV, or −17 for Zn 3d and Al 3p. A shell may have gaps between its marks, so its centre is a mean and needn't be a level. Weight in a distant band can pull a mark far out, and the centre too.", "Densities of states are of both spins, and are converged to about 5%, except beside narrow peaks and in dips. Those at the Fermi level are averaged over about 0.1 eV, so beside a steep edge they take in its tail.", "The rest of the states lies in shells that aren't named, such as most elements' outer s, or in no orbital, as between the atoms. Most metals' empty p shells aren't projected on, so their neighbours' counts and shares take in part of that weight.", "The empty d shell of Ca is projected on for the shares, and not for the counts.", "The d shell of Ca is wide enough to take in part of the neighbours' states, so its weight at the Fermi level can be too high.", "These states are calculated without spin–orbit coupling, which would split Au 5d."], "structure": {"cell": {"a": 4.201, "c": 10.984}, "sites": [["Ca", "2g", 0, 0.5, 0.2496], ["Au", "1a", 0, 0, 0], ["Zn", "1b", 0.5, 0.5, 0], ["Zn", "2g", 0, 0.5, 0.6385], ["Al", "1c", 0.5, 0.5, 0.5], ["Al", "1d", 0, 0, 0.5], ["Al", "2g", 0, 0.5, 0.8662]], "relaxed_in": "r²SCAN", "starting_structure": "a calculated one from the Alexandria database"}, "values": {"filled_shells": {"Au 5d": {"electrons_per_atom": 9.6, "centre_eV": -5.43, "lower_mark_eV": -6.5, "upper_mark_eV": -4.0}, "Zn 3d": {"electrons_per_atom": 9.9, "centre_eV": -7.63, "lower_mark_eV": -7.9, "upper_mark_eV": -7.4}, "Al 3p": {"electrons_per_atom": 3.0, "centre_eV": -2.77, "lower_mark_eV": -6.9, "upper_mark_eV": -0.5}}, "states_at_the_fermi_level_per_eV_per_atom": 0.35, "mean_states_per_eV_per_atom_in_ranges_from_the_fermi_level": {"−1.5 to 0 eV": 0.42, "−0.3 to 0 eV": 0.37, "0 to 0.3 eV": 0.34, "0 to 1.5 eV": 0.27}, "shares_at_the_fermi_level_percent": {"Al 3p": 52, "Ca 3d": 22, "Au 5d": 3, "Zn 3d": 1, "the rest": 22}, "states_at_the_fermi_level_per_eV_per_atom_of_its_element": {"Ca 3d": 0.38, "Au 5d": 0.1, "Zn 3d": 0.011, "Al 3p": 0.45}}, "ground_state": {"method": "r²SCAN", "program": "our DFT code", "energy_above_hull_meV_per_atom": 54, "magnetic_order": "none"}, "notes_on_the_results": {"notes": ["Within 1.5 eV of the Fermi level the density of states, per eV and atom and averaged over about 0.1 eV, is highest (0.47) at −0.75 eV. It stays above half of that from −2.73 to +0.88 eV, which reaches beyond those 1.5 eV. Within 1.5 eV of the Fermi level it is lowest (0.17) at +1.10 eV."]}, "run_times": {"this_property": ["Our DFT code, r²SCAN single point with density of states, 2 runs (10 atoms, 324 k-points, 1,536-point k-mesh for the density of states): 23 to 24 s each on 16 vCPUs (AMD EPYC).", "Of these, the runs added for the analysis of the shells (methods run: r²SCAN) used 6.4 vCPU-minutes.", "Of these, the runs added for the analysis of the Fermi level (methods run: r²SCAN) used 6.1 vCPU-minutes.", "A calculation may also rest on runs that weren't added for it."]}}